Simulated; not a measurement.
{"formula": "Ni2Zn", "space_group": "C2/m", "property": "plasma frequency and Fermi velocity", "method": {"name": "r²SCAN", "program": "The DFT code and BoltzTraP2 26.3.1", "known_error": "In our tests on 28 metals, its plasma frequencies missed the measured ones by 13% in the median and were mostly too high, most of all in the magnets Fe and FeSn, at 1.7 and 2.6 times the measured."}, "notes": ["BoltzTraP2 interpolated the bands from 2462 irreducible k-points. The sums over the Fermi surface are at 300 K, without spin–orbit coupling. The plasma frequency is Drude's, unscreened. All electrons are taken to have one mean free path λ, which isn't calculated. Correlations that make electrons heavier are left out.", "These are the figures of the magnetic order that is given, and can change much with that order."], "caution": "The crystal's structure or ground state is in some doubt; see the notes after the results.", "structure": {"cell": {"a": 12.796, "b": 2.564, "c": 4.268, "beta": 106.55}, "sites": [["Ni", "4i", 0.0844, 0, 0.2615], ["Ni", "4i", 0.2504, 0, 0.7433], ["Zn", "4i", 0.4145, 0, 0.2348]], "relaxed_in": "r²SCAN", "starting_structure": "a calculated one from the Alexandria database"}, "values": {"plasma_frequency_eV": 5.24, "rms_fermi_velocity_1e5_m_per_s": 4.25, "resistivity_times_mean_free_path_1e-16_ohm_m2": 8.56, "lowest_plasma_frequency_eV": 4.86, "highest_plasma_frequency_eV": 5.46, "resistivity_times_mean_free_path_along_best_axis_1e-16_ohm_m2": 7.19, "resistivity_times_mean_free_path_along_worst_axis_1e-16_ohm_m2": 10.1, "spin_polarisation_of_current_percent": 34}, "ground_state": {"method": "r²SCAN", "program": "dft", "energy_above_hull_meV_per_atom": 38, "magnetic_order": "ferromagnetic"}, "notes_on_the_results": {"notes": ["The plasma frequency is 5.46 eV along b, 5.38 at 12° from [10−1] and 4.86 at 29° from the normal to the ab plane, with a root mean square of 5.24.", "The resistivity times λ is 7.19 × 10⁻¹⁶ Ω m² along b, 8.92 at 9° from [10−1] and 10.1 at 25° from the normal to the ab plane, with a harmonic mean of 8.56.", "The mean plasma frequency is 4.30 eV for the majority spin and 3.00 eV for the minority spin, which add in squares. In these sums the two spins have 0.20 and 0.45 states per eV and atom, with root-mean-square velocities of 6.27 and 2.93 × 10⁵ m/s. With one relaxation time, the current's spin polarisation is 34%, in favour of the majority spin.", "The remaining notes are on the crystal's structure and ground state.", "Another structure of this formula, one built by analogy with a form of Pd₂Zn, in space group Pnma, lies 9 meV per atom below the crystal.", "DFT often gives a metal weak moments that the real one lacks, so this one's may not be real."]}, "run_times": {"this_property": ["r²SCAN single point with band energies, 8 runs (6 atoms, 1,600 k-points, spin-polarised): from 17 s (bands at 320 k-points) to 49 s (bands at 821 k-points) on 16 vCPUs, summing to 3.6 min.", "BoltzTraP2, band interpolation and Boltzmann transport, 3 runs (6 atoms, 14 bands): from 18 s (319 irreducible k-points) to 43 s (2,462 irreducible k-points) on 4 vCPUs (AMD EPYC), summing to 85 s.", "Together these used 64 vCPU-minutes."]}}